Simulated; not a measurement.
{"formula": "CsMgInCl6", "space_group": "P312", "property": "refractive index and optical absorption", "method": {"name": "r²SCAN+rVV10 by independent particles, moved to HSE06's gap, without excitons, local fields, phonons or spin–orbit coupling", "program": "dft", "known_error": "In our tests on 54 crystals with direct gaps over 1.2 eV, it missed the refractive index measured below the gap by 3% on average, while Abbe numbers were about a quarter too high, and absorption near the edge was often only half the measured."}, "notes": ["The onsets rest on HSE06's gap, which is too narrow in such halides, and leave out excitons, which lower a real edge and so take back part of that error. In our tests on five, that gap lay from 1.5 eV under the measured edge of absorption to 0.3 above it.", "The remaining notes are on the crystal's structure and ground state.", "The gap of a halide in r²SCAN+rVV10 is typically 25 to 35% too narrow, by our tests."], "values": {"refractive_index_at_long_wavelengths": 1.65, "electronic_permittivity": 2.71, "refractive_index_at_589_nm": 1.67, "refractive_index_at_589_nm_by_polarisation": {"across c": 1.67, "along c": 1.66}, "birefringence_at_long_wavelengths": 0.004, "birefringence_at_589_nm": 0.005, "abbe_number": 41, "onset_of_direct_absorption_at_1_per_μm_eV": 5.41, "onset_above_band_gap_eV": 0.05, "onset_of_direct_absorption_at_10_per_μm_eV": 5.69, "direct_absorption_at_589_nm_per_μm": 0, "efficiency_of_an_ideal_solar_cell_0.5_μm_thick_by_direct_absorption_percent": 0.0}, "structure": {"cell": {"a": 6.494, "c": 7.792}, "sites": [["Cs", "1a", 0, 0, 0], ["Mg", "1d", "1/3", "2/3", 0.5], ["In", "1f", "2/3", "1/3", 0.5], ["Cl", "6l", 0.0029, 0.3693, 0.6848]], "relaxed_in": "r²SCAN+rVV10", "starting_structure": "a calculated one from the Alexandria database"}, "ground_state": {"method": "r²SCAN+rVV10", "program": "dft", "energy_above_hull_meV_per_atom": 28, "magnetic_order": "none"}, "notes_on_the_results": {"notes": ["Every transition is moved up by 0.81 eV, which makes the least direct gap 5.37 eV, as in HSE06. That is also its band gap, to within 0.02 eV.", "The transition across r²SCAN+rVV10's least direct gap, at Γ, is weak: its Kane energy 2|p|²/m is 0.76 eV, as a mean over polarisations (1.1 across c and 0.00 along c). That is summed over the 2 transitions within about 0.03 eV of the lowest. The first transition at that point whose mean Kane energy is 1 eV or more lies 0.12 eV higher.", "Some polarisation reaches 1 per μm at 5.39 eV, and at 5.65 eV all of them do, a spread of 0.26 eV. By axis, it is first reached at 5.39 eV across c and 5.65 eV along c.", "Up to 12 eV, the mean ε₂, smoothed by 0.1 eV, has peaks of 1.1 at 6.1 eV, 0.69 at 6.8 eV, 3.4 at 7.9 eV and 4.3 at 9.7 eV."]}, "run_times": {"this_property": ["HSE06 single point with band energies (9 atoms, 3×3×3 k-mesh, bands at 5 k-points): 47 s on 16 vCPUs (Intel Xeon).", "r²SCAN+rVV10 single point with independent-particle optics (9 atoms, 81 k-points, 87 bands, k·p interpolation between the k-points): 44 s on 4 vCPUs (Intel Xeon).", "r²SCAN+rVV10 single point with independent-particle optics (9 atoms, 81 k-points, 1 k-point for the optics, 28 empty bands): 27 s on 4 vCPUs (Intel Xeon).", "Together these used 17 vCPU-minutes."]}}